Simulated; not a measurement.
{"formula": "Mg2Ir2Si", "space_group": "Immm", "property": "relaxed structure and formation energy", "method": {"name": "r²SCAN", "program": "our DFT code", "known_error": "On alloys and other crystals with few anions or none in our tests, it missed measured formation enthalpies by 0.05 eV per atom and volumes by 1.5% on average. Its competing phases and elements may have used one too. Put on one zero, their energies agreed within 0.13 meV per atom in nine of ten, but about one magnetic run in fifty ended in another state."}, "notes": ["A learned potential took the relaxation's first steps, and DFT finished it. No distortion of lower symmetry was looked for, except any that an order of spins or orbitals brings, so the crystal may be unstable against one.", "The values with spin–orbit coupling rest on a further run, with no atom moved. All the others leave it out. In our tests on six compounds, our DFT code and VASP differed by 0.01 eV per atom on average in the coupling's effect on the formation energy.", "The hull is built from a list of measured and predicted phases of these elements, in the same method. Most of those were relaxed by a learned potential and then loosely by DFT, which in a few left the potential's cell as it was.", "In our tests the cohesive energies of 22 transition metals missed by 0.4 eV per atom on average, and a compound carries its elements' errors in proportion.", "The states at the Fermi level are averaged over about 0.1 eV.", "The formation energy is relative to hcp Mg, fcc Ir and diamond Si."], "caution": "Some of these results are doubtful; see the notes after them.", "values": {"formation_energy_eV_per_atom": -0.627, "energy_above_hull_meV_per_atom": 12, "cohesive_energy_eV_per_atom": 5.09, "band_gap_eV": 0.0, "states_at_fermi_level_per_eV_per_atom": 0.37, "unenhanced_sommerfeld_coefficient_mJ_per_K2_per_mol_of_atoms": 0.87, "density_g_per_cm3": 9.25, "volume_Å3_per_atom": 16.55, "magnetic_order": "none", "formation_energy_with_spin_orbit_eV_per_atom": -0.609, "band_gap_with_spin_orbit_eV": 0.0, "states_at_fermi_level_with_spin_orbit_per_eV_per_atom": 0.37, "dimensions_of_bonding": 3, "is_polar": false, "nearest_neighbours_Å": {"Ir–Si": 2.33, "Mg–Ir": 2.81}, "neighbours": {"Mg": "6 Ir (4 at 2.81 and 2 at 2.83 Å), 4 Si (2 at 3.04 and 2 at 3.22 Å) and 5 Mg (1 at 3.36 and 4 at 3.39 Å)", "Ir": "2 Si at 2.33 Å (104° apart), 2 Ir at 2.62 and 2.88 Å and 6 Mg (4 at 2.81 and 2 at 2.83 Å)", "Si": "4 Ir at 2.33 Å and 8 Mg (4 at 3.04 and 4 at 3.22 Å)"}, "shortest_distances_of_other_pairs_Å": {"Si–Si": 3.66}, "lowest_mixture_of_other_formulas": [{"formula": "Mg2Ir3Si", "space_group": "Cmmm", "share_of_atoms": 0.4, "formation_energy_eV_per_atom": -0.611, "structure_is_by_analogy": true}, {"formula": "Mg3Ir2Si", "space_group": "Fd-3m", "share_of_atoms": 0.4, "formation_energy_eV_per_atom": -0.581, "structure_is_by_analogy": true}, {"formula": "MgIrSi", "space_group": "Pnma", "share_of_atoms": 0.2, "formation_energy_eV_per_atom": -0.757, "structure_is_from": "OQMD"}], "energy_above_that_mixture_meV_per_atom": 1}, "structure": {"cell": {"a": 3.659, "b": 5.501, "c": 8.225}, "sites": [["Mg", "4i", 0, 0, 0.2955], ["Ir", "4g", 0, 0.2619, 0], ["Si", "2b", 0, 0.5, 0.5]], "relaxed_in": "r²SCAN", "before_relaxation": {"source": "a calculated one from the Alexandria database", "space_group": "Immm", "cell": {"a": 3.699, "b": 5.535, "c": 8.27}, "sites": [["Mg", "4i", 0, 0, 0.2955], ["Ir", "4g", 0, 0.2622, 0], ["Si", "2b", 0, 0.5, 0.5]]}}, "notes_on_the_results": {"notes": ["The crystal lies 12 meV per atom above another structure of this formula, one from our own calculations in space group C2/m. That structure has a formation energy of −0.639 eV per atom and 16.4 Å³ per atom, and is listed with 10 atoms in its primitive cell. On its own mesh of k-points, that structure's gap is zero in r²SCAN.", "The relaxed crystal is itself among the listed phases, one from Alexandria.", "No lower state came from starting with parallel spins."]}, "run_times": {"relaxation_and_ground_state": ["The learned potential PET-MAD, first guess at the structure, which DFT may not use (5 atoms): 17 s on 4 vCPUs (Intel Xeon).", "Our DFT code, r²SCAN single point, 5 runs (5 atoms): from 7 s (128 k-points, spin-polarised) to 21 s (576 k-points, spin-polarised, light settings) on 4 vCPUs (AMD EPYC), summing to 58 s.", "Our DFT code, r²SCAN relaxation (5 atoms, 576 k-points, 5 steps): 13 s on 4 vCPUs (AMD EPYC).", "Our DFT code, r²SCAN relaxation (5 atoms, 1,080 k-points, 5 steps): 9 s on 16 vCPUs (AMD EPYC).", "Our DFT code, r²SCAN single point with band energies (5 atoms, 576 k-points, bands at 372 k-points): 16 s on 4 vCPUs (AMD EPYC).", "Our DFT code, r²SCAN single point with density of states (5 atoms, 324 k-points, 2,592-point k-mesh for the density of states): 18 s on 4 vCPUs (AMD EPYC).", "Our DFT code, r²SCAN+SOC single point with density of states (5 atoms, 324 k-points, 2,592-point k-mesh for the density of states): 20 s on 16 vCPUs (AMD EPYC).", "Together these used 16 vCPU-minutes."]}}